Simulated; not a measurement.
{"formula": "C11H13ClN2O", "space_group": "P-1", "property": "orbital make-up of the electronic states", "method": {"name": "r²SCAN+rVV10, with Löwdin's projections of the states", "program": "our DFT code", "known_error": "In our tests on 61 crystals, our DFT code and VASP agreed within 0.05 eV on a centre and 1 point on a share nine times in ten, but another choice of orbitals often changes a share by 10 to 60% of itself, and typically moves a centre by 0.1 eV, or by 0.3 for an early metal's d and 0.7 for a metal's p."}, "notes": ["Our DFT code projects the states on free atoms' orbitals, made orthogonal by Löwdin's method, and our own script averages over energy, so counts and shares are approximate.", "A shell's centre is the mean energy of the middle 80% of its filled states, over all its element's atoms, and its marks are the means around their 10% and 90% points. Its count includes its share of the bonds, so a formally empty shell has one too.", "What a shell has below the lowest energy that is counted, as in the 2s bands of N, O and F, is left out, so its count can be short.", "Energies are from the valence-band top, and states are counted down to −12 eV. A shell may have gaps between its marks, so its centre is a mean and needn't be a level. Weight in a distant band can pull a mark far out, and the centre too.", "The shares of the highest filled and the lowest empty state are means over any states that are degenerate with them. Those within 0.3 eV can differ, since a flatter band nearby can outweigh that state.", "The rest of the states lies in shells that aren't named, such as most elements' outer s, or in no orbital, as between the atoms.", "The remaining notes are on the crystal's structure and ground state.", "In a crystal of molecules, the gap in r²SCAN+rVV10 was typically 35 to 45% narrower than by G₀W₀ in our tests."], "structure": {"cell": {"a": 7.035, "b": 8.569, "c": 9.625, "alpha": 104.89, "beta": 105.8, "gamma": 99.97}, "sites": [["C", "2i", 0.0116, 0.1385, 0.2117], ["C", "2i", 0.023, 0.4664, 0.2176], ["C", "2i", 0.0935, 0.6661, 0.9135], ["C", "2i", 0.1002, 0.8303, 0.9171], ["C", "2i", 0.1297, 0.27, 0.3425], ["C", "2i", 0.1372, 0.4364, 0.3476], ["C", "2i", 0.2377, 0.8519, 0.4226], ["C", "2i", 0.2562, 0.5739, 0.4874], ["C", "2i", 0.296, 0.7482, 0.5217], ["C", "2i", 0.4103, 0.8128, 0.6777], ["C", "2i", 0.4503, 0.3073, 0.1155], ["H", "2i", 0.0043, 0.0108, 0.2109], ["H", "2i", 0.0199, 0.5925, 0.2194], ["H", "2i", 0.0733, 0.8416, 0.3876], ["H", "2i", 0.1828, 0.6408, 1.0126], ["H", "2i", 0.1938, 0.9327, 1.0189], ["H", "2i", 0.2141, 0.2418, 0.4414], ["H", "2i", 0.2808, 0.8154, 0.3204], ["H", "2i", 0.3163, 0.9835, 0.4843], ["H", "2i", 0.292, 0.3078, 0.1043], ["H", "2i", 0.336, 0.4305, 0.6423], ["H", "2i", 0.4552, 0.1928, 0.0369], ["H", "2i", 0.4281, 0.0522, 0.7416], ["H", "2i", 0.5245, 0.4147, 0.0916], ["O", "2i", 0.5049, 0.0341, 0.2272], ["N", "2i", 0.3489, 0.5411, 0.6156], ["N", "2i", 0.4373, 0.6858, 0.7318], ["Cl", "2i", 0.3289, 0.2464, 0.7378]], "relaxed_in": "r²SCAN+rVV10", "starting_structure": "a measured one from the Crystallography Open Database"}, "values": {"filled_shells": {"C 2p": {"electrons_per_atom": 2.8, "centre_eV": -4.76, "lower_mark_eV": -9.1, "upper_mark_eV": -1.0}, "H 1s": {"electrons_per_atom": 0.6, "centre_eV": -5.53, "lower_mark_eV": -9.7, "upper_mark_eV": -2.8}, "O 2p": {"electrons_per_atom": 4.7, "centre_eV": -5.19, "lower_mark_eV": -9.9, "upper_mark_eV": -1.3}, "N 2p": {"electrons_per_atom": 3.0, "centre_eV": -5.87, "lower_mark_eV": -10.0, "upper_mark_eV": -0.5}, "Cl 3p": {"electrons_per_atom": 5.7, "centre_eV": -1.06, "lower_mark_eV": -1.7, "upper_mark_eV": -0.8}}, "shares_within_0.3_eV_of_the_valence_band_top_percent": {"C 2p": 62, "N 2p": 19, "O 2p": 8, "Cl 3p": 6, "H 1s": 4, "the rest": 1}, "shares_within_0.3_eV_of_the_conduction_band_bottom_percent": {"C 2p": 73, "N 2p": 20, "H 1s": 2, "O 2p": 1, "the rest": 4}, "shares_of_the_highest_filled_state_percent": {"C 2p": 72, "N 2p": 22, "H 1s": 3, "Cl 3p": 1, "the rest": 1}, "shares_of_the_lowest_empty_state_percent": {"C 2p": 73, "N 2p": 19, "H 1s": 2, "the rest": 4}}, "ground_state": {"method": "r²SCAN+rVV10", "program": "our DFT code", "energy_above_hull_meV_per_atom": 193, "magnetic_order": "none"}, "notes_on_the_results": {"notes": ["The remaining notes are on the crystal's structure and ground state.", "Its volume ends 6% smaller than in the measured structure from which it began. The calculation leaves out thermal and zero-point expansion."]}, "run_times": {"this_property": ["Our DFT code, r²SCAN+rVV10 single point with density of states (56 atoms, 48 k-points, 441-point k-mesh for the density of states): 1.8 min on 16 vCPUs (AMD EPYC)."]}}